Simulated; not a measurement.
{"pair": "Ni–Mo", "atomic_numbers": [28, 42], "series": ["Short-range repulsion between Ni and another atom", "Short-range repulsion between Mo and another atom"], "about": "The energy of two neutral atoms as they're pushed together, over that of the separate atoms in the same method. It sets how an ion scatters and slows in plasma etching, sputtering and implantation. Each value is that of the lowest electronic state found with the nuclei at rest. A real collision can be too fast to stay in that state, and can eject electrons, and in a solid the neighbours change the last few eV.", "method": "All-electron calculations in PySCF, spin-unrestricted, with scalar relativity (spin-free X2C), Gaussian nuclei, density fitting and no spin–orbit coupling. The basis is Dyall's uncontracted all-electron triple-zeta one, to which we added even-tempered diffuse functions, and d and f functions in its gaps. It has no counterpoise correction. Of the functionals, r²SCAN is the main one, and only ωB97M-V has a term for dispersion.", "search": "At each distance r²SCAN searched the spins and the numbers of filled σ, π, δ and φ orbitals, in the like double-zeta basis, with real orbitals and the symmetry C2v. It moved one electron at a time, tried the neighbouring distances' configurations and orbitals, and tried opposite spins on the two atoms. The other methods ranked up to twelve of its configurations within 2 eV of its lowest, in that basis. Its own lowest few and each of theirs were then run in the triple-zeta basis, where each method gives its lowest. They all start from r²SCAN's orbitals, so they can miss a state that it puts higher or lacks, as where Hartree–Fock would part the two spins further, or slide into another of the same symmetry. No solution's stability was tested, so one may be a saddle point, and too high. For each free atom, up to eight within 2 eV were run in every method. A d-block atom was also run from every high-spin filling of its s and d orbitals, and of their hybrids. Under about 100 eV, Hartree–Fock then made a like search of its own for the pair, and gives the lower of its two results. MP2 and CCSD(T) weren't run on that search's states.", "correlated_methods": "CCSD(T) is unrestricted MP2 in the triple-zeta basis, plus the difference between CCSD(T) and MP2 in the double-zeta one, without its highest empty orbitals. For the pair it's the lowest over the configurations that are lowest in r²SCAN, ωB97M-V or MP2. A run with an amplitude over 0.6 has broken down, and isn't counted, for the pair or for an atom. CCSD(T) also needs the same Hartree–Fock determinant in both bases. So under 100 eV it isn't given where a jump in the difference between their MP2 correlation energies suggests otherwise, as at about 0.2% of points. MP2 and CCSD(T) correlate the outer 32 of the 70 electrons, and are given only at distances where a gap still lies between those and the rest. In MP2 tests of four heavy pairs that freeze shallow shells, that raised the repulsion by up to 4% at 20 to 110 eV, and by up to 16% at a few eV.", "formulas": "ZBL, Kr–C and Molière aren't calculations of this pair. They're the general screened Coulomb formulas that simulators of sputtering and implantation use, with the last two on Firsov's screening length, as in SDTrimSP's manual (Mutzke et al., report IPP 2019-02).", "numerical_checks": "A sample of 89 pairs was searched again, about twice as widely. Atoms with open d shells are the hardest to search, and there is one such atom in 39 of those pairs, and two in 14. Of the sample's 1845 distances, the second search was over 0.05 eV lower at 5 (at worst by 0.08 eV, for Mg–La at 2.2 Å, or 4% of its energy of 2.11 eV), and the first at 4 (at worst by 0.12 eV, for Br–Zr at 2 Å, or 7.1% of its energy of -1.67 eV). At 24 test geometries of 12 pairs, a much finer grid, exact integrals on the same density, and dropping fewer nearly dependent functions each moved r²SCAN's repulsion by at most 0.004 eV, and at most 0.7%.", "lab_check": "This sort of pair hasn't been checked against measurements, which we have only for pairs of noble gases. Pairs of noble gases missed our check against 26 curves of 14 pairs, which were fitted to the scattering of fast beams between 1954 and 1974, and mostly come from one review (Leonas, Sov. Phys. Usp. 15, 266 (1973)). At the middles of those curves, from 0.4 to 78 eV, r²SCAN's closest approach is off by a mean 5.4% (the mark was 5%, the signed mean is +3.7% and the worst 13%), CCSD(T)'s by 5.4% and the ZBL formula's by 9.7%. In its changes between pairs, of a mean 0.61 Å, r²SCAN is off by 21% (the mark was a third), with the right sign in 219 of the 222 over 0.1 Å.", "doubts": ["Some of these results are doubtful; see the notes after them."], "free_atoms_in_r²SCAN": {"Ni": {"spin": 2, "highest_filled_level_eV": -5.01}, "Mo": {"spin": 6, "highest_filled_level_eV": -4.82}}, "energies_eV": [{"distance_Å": 0.25, "r²SCAN": 11869.7, "LDA": 11843.3, "PBE0": 11862.2, "ωB97M-V": 11867.7, "Hartree–Fock": 11877.8, "ZBL": 11939.1, "Kr–C": 11646.7, "Molière": 11709.3}, {"distance_Å": 0.3, "r²SCAN": 7604.7, "LDA": 7585.2, "PBE0": 7599.5, "ωB97M-V": 7603.4, "Hartree–Fock": 7610.8, "MP2": 7609.4, "CCSD(T)": 7608.4, "ZBL": 7712.7, "Kr–C": 7565.2, "Molière": 7893.0}, {"distance_Å": 0.35, "r²SCAN": 5099.0, "LDA": 5083.8, "PBE0": 5095.9, "ωB97M-V": 5098.8, "Hartree–Fock": 5106.4, "MP2": 5103.1, "CCSD(T)": 5102.9, "ZBL": 5202.7, "Kr–C": 5118.6, "Molière": 5566.8}, {"distance_Å": 0.4, "r²SCAN": 3546.2, "LDA": 3533.0, "PBE0": 3543.6, "ωB97M-V": 3546.0, "Hartree–Fock": 3553.4, "MP2": 3549.8, "CCSD(T)": 3549.5, "ZBL": 3630.2, "Kr–C": 3573.2, "Molière": 4052.5}, {"distance_Å": 0.45, "r²SCAN": 2523.3, "LDA": 2512.3, "PBE0": 2520.8, "ωB97M-V": 2523.0, "Hartree–Fock": 2528.0, "MP2": 2526.6, "CCSD(T)": 2525.7, "ZBL": 2602.7, "Kr–C": 2557.9, "Molière": 3018.0}, {"distance_Å": 0.5, "r²SCAN": 1846.2, "LDA": 1837.0, "PBE0": 1844.2, "ωB97M-V": 1846.1, "Hartree–Fock": 1850.5, "MP2": 1849.2, "CCSD(T)": 1848.3, "ZBL": 1907.8, "Kr–C": 1869.6, "Molière": 2285.6}, {"distance_Å": 0.6, "r²SCAN": 1011.8, "LDA": 1005.1, "PBE0": 1010.6, "ωB97M-V": 1012.0, "Hartree–Fock": 1015.9, "MP2": 1013.1, "ZBL": 1079.8, "Kr–C": 1050.4, "Molière": 1358.1}, {"distance_Å": 0.7, "r²SCAN": 542.7, "LDA": 538.0, "PBE0": 541.9, "ωB97M-V": 542.8, "Hartree–Fock": 545.6, "MP2": 542.9, "CCSD(T)": 542.8, "ZBL": 644.0, "Kr–C": 621.8, "Molière": 833.7}, {"distance_Å": 0.8, "r²SCAN": 304.8, "LDA": 301.1, "PBE0": 304.4, "ωB97M-V": 305.0, "Hartree–Fock": 308.2, "MP2": 304.7, "CCSD(T)": 304.8, "ZBL": 399.3, "Kr–C": 382.6, "Molière": 523.2}, {"distance_Å": 0.9, "r²SCAN": 178.7, "LDA": 175.4, "PBE0": 178.5, "ωB97M-V": 178.8, "Hartree–Fock": 182.8, "MP2": 178.3, "CCSD(T)": 178.6, "ZBL": 255.1, "Kr–C": 242.5, "Molière": 333.8}, {"distance_Å": 1.0, "r²SCAN": 107.3, "LDA": 104.2, "PBE0": 107.3, "ωB97M-V": 107.6, "Hartree–Fock": 112.4, "MP2": 106.5, "CCSD(T)": 107.4, "ZBL": 167.1, "Kr–C": 157.1, "Molière": 215.6}, {"distance_Å": 1.1, "r²SCAN": 64.8, "LDA": 61.79, "PBE0": 65.01, "ωB97M-V": 65.16, "Hartree–Fock": 70.91, "MP2": 63.37, "CCSD(T)": 65.02, "ZBL": 111.8, "Kr–C": 103.5, "Molière": 140.7}, {"distance_Å": 1.2, "r²SCAN": 38.81, "LDA": 35.85, "PBE0": 39.21, "ωB97M-V": 39.3, "Hartree–Fock": 45.88, "MP2": 36.83, "CCSD(T)": 39.12, "ZBL": 76.24, "Kr–C": 69.1, "Molière": 92.62}, {"distance_Å": 1.3, "r²SCAN": 22.88, "LDA": 19.96, "PBE0": 23.42, "ωB97M-V": 23.49, "Hartree–Fock": 30.75, "MP2": 20.39, "CCSD(T)": 23.22, "ZBL": 52.88, "Kr–C": 46.6, "Molière": 61.38}, {"distance_Å": 1.4, "r²SCAN": 13.14, "LDA": 10.29, "PBE0": 13.76, "ωB97M-V": 13.86, "Hartree–Fock": 21.52, "MP2": 10.43, "CCSD(T)": 13.45, "ZBL": 37.25, "Kr–C": 31.68, "Molière": 40.92}, {"distance_Å": 1.5, "r²SCAN": 7.195, "LDA": 4.439, "PBE0": 7.867, "ωB97M-V": 8.003, "Hartree–Fock": 15.91, "MP2": 4.428, "CCSD(T)": 7.465, "ZBL": 26.62, "Kr–C": 21.68, "Molière": 27.42}, {"distance_Å": 1.6, "r²SCAN": 3.575, "LDA": 0.927, "PBE0": 4.283, "ωB97M-V": 4.453, "Hartree–Fock": 11.93, "MP2": 1.662, "CCSD(T)": 4.029, "ZBL": 19.27, "Kr–C": 14.92, "Molière": 18.45}, {"distance_Å": 1.8, "r²SCAN": 0.113, "LDA": -2.322, "PBE0": 0.849, "ωB97M-V": 1.063, "Hartree–Fock": 6.736, "MP2": -2.383, "CCSD(T)": 0.294, "ZBL": 10.46, "Kr–C": 7.16, "Molière": 8.455}, {"distance_Å": 2.0, "r²SCAN": -1.033, "LDA": -3.182, "PBE0": -0.446, "ωB97M-V": -0.263, "Hartree–Fock": 3.568, "CCSD(T)": -0.817, "ZBL": 5.906, "Kr–C": 3.483, "Molière": 3.922}, {"distance_Å": 2.2, "r²SCAN": -1.38, "LDA": -3.133, "PBE0": -1.168, "ωB97M-V": -1.091, "Hartree–Fock": 1.846, "CCSD(T)": -1.234, "ZBL": 3.441, "Kr–C": 1.713, "Molière": 1.838}], "closest_approach": {"about": "The turning point of a head-on collision with that energy in the centre-of-mass frame, by interpolating each method's energies.", "values": [{"energy_eV": 1, "distance_Å": {"r²SCAN": 1.724, "LDA": 1.597, "PBE0": 1.785, "ωB97M-V": 1.807, "MP2": 1.622, "CCSD(T)": 1.739, "ZBL": 2.692, "Kr–C": 2.353, "Molière": 2.362}, "formulas'_errors_in_%_of_r²SCAN's_distance": {"ZBL": 56.1, "Kr–C": 36.5, "Molière": 37.0}, "of_the_methods_but_Hartree–Fock": {"spread_in_%_of_r²SCAN's_distance": 12.1, "against_ZBL": "all stop the atoms closer together"}}, {"energy_eV": 3, "distance_Å": {"r²SCAN": 1.622, "LDA": 1.535, "PBE0": 1.654, "ωB97M-V": 1.664, "Hartree–Fock": 2.053, "MP2": 1.547, "CCSD(T)": 1.639, "ZBL": 2.252, "Kr–C": 2.042, "Molière": 2.07}, "formulas'_errors_in_%_of_r²SCAN's_distance": {"ZBL": 38.9, "Kr–C": 25.9, "Molière": 27.6}, "of_the_methods_but_Hartree–Fock": {"spread_in_%_of_r²SCAN's_distance": 7.9, "against_ZBL": "all stop the atoms closer together"}}, {"energy_eV": 10, "distance_Å": {"r²SCAN": 1.447, "LDA": 1.404, "PBE0": 1.458, "ωB97M-V": 1.46, "Hartree–Fock": 1.662, "MP2": 1.406, "CCSD(T)": 1.451, "ZBL": 1.815, "Kr–C": 1.708, "Molière": 1.757}, "formulas'_errors_in_%_of_r²SCAN's_distance": {"ZBL": 25.5, "Kr–C": 18.1, "Molière": 21.4}, "of_the_methods_but_Hartree–Fock": {"spread_in_%_of_r²SCAN's_distance": 3.9, "against_ZBL": "all stop the atoms closer together"}}, {"energy_eV": 30, "distance_Å": {"r²SCAN": 1.249, "LDA": 1.231, "PBE0": 1.252, "ωB97M-V": 1.253, "Hartree–Fock": 1.307, "MP2": 1.236, "CCSD(T)": 1.251, "ZBL": 1.464, "Kr–C": 1.414, "Molière": 1.477}, "formulas'_errors_in_%_of_r²SCAN's_distance": {"ZBL": 17.2, "Kr–C": 13.2, "Molière": 18.3}, "of_the_methods_but_Hartree–Fock": {"spread_in_%_of_r²SCAN's_distance": 1.7, "against_ZBL": "all stop the atoms closer together"}}, {"energy_eV": 100, "distance_Å": {"r²SCAN": 1.014, "LDA": 1.008, "PBE0": 1.014, "ωB97M-V": 1.015, "Hartree–Fock": 1.025, "MP2": 1.012, "CCSD(T)": 1.014, "ZBL": 1.129, "Kr–C": 1.108, "Molière": 1.182}, "formulas'_errors_in_%_of_r²SCAN's_distance": {"ZBL": 11.3, "Kr–C": 9.3, "Molière": 16.5}, "of_the_methods_but_Hartree–Fock": {"spread_in_%_of_r²SCAN's_distance": 0.6, "against_ZBL": "all stop the atoms closer together"}}, {"energy_eV": 300, "distance_Å": {"r²SCAN": 0.803, "LDA": 0.801, "PBE0": 0.803, "ωB97M-V": 0.803, "Hartree–Fock": 0.805, "MP2": 0.803, "CCSD(T)": 0.803, "ZBL": 0.863, "Kr–C": 0.853, "Molière": 0.924}, "formulas'_errors_in_%_of_r²SCAN's_distance": {"ZBL": 7.5, "Kr–C": 6.2, "Molière": 15.1}, "of_the_methods_but_Hartree–Fock": {"spread_in_%_of_r²SCAN's_distance": 0.3, "against_ZBL": "all stop the atoms closer together"}}, {"energy_eV": 1000, "distance_Å": {"r²SCAN": 0.602, "LDA": 0.601, "PBE0": 0.602, "ωB97M-V": 0.602, "Hartree–Fock": 0.603, "MP2": 0.602, "CCSD(T)": 0.597, "ZBL": 0.614, "Kr–C": 0.609, "Molière": 0.662}, "formulas'_errors_in_%_of_r²SCAN's_distance": {"ZBL": 2.1, "Kr–C": 1.2, "Molière": 10.0}, "of_the_methods_but_Hartree–Fock": {"spread_in_%_of_r²SCAN's_distance": 0.8, "against_ZBL": "all stop the atoms closer together"}}, {"energy_eV": 3000, "distance_Å": {"r²SCAN": 0.4241, "LDA": 0.4235, "PBE0": 0.424, "ωB97M-V": 0.4241, "Hartree–Fock": 0.4244, "MP2": 0.4243, "CCSD(T)": 0.4242, "ZBL": 0.4282, "Kr–C": 0.4257, "Molière": 0.451}, "formulas'_errors_in_%_of_r²SCAN's_distance": {"ZBL": 1.0, "Kr–C": 0.4, "Molière": 6.4}, "of_the_methods_but_Hartree–Fock": {"spread_in_%_of_r²SCAN's_distance": 0.2, "against_ZBL": "all stop the atoms closer together"}}]}, "momentum_transfer_cross_section": {"about": "The classical scattering integral of 1 − cos θ over the impact area, at that energy in the centre-of-mass frame, by our own quadrature. A calculated curve counts only where it's positive, so the pair's attraction is left out. The nuclear stopping is the energy that the moving atom loses to one at rest, integrated over the impact area, and so is that area times half its loss in a head-on collision. It's for the elements' mean masses, and leaves out electronic stopping.", "values": [{"energy_eV": 100, "area_Å²": {"r²SCAN": 3.7, "LDA": 3.66, "PBE0": 3.7, "ωB97M-V": 3.7, "MP2": 3.69, "CCSD(T)": 3.71, "ZBL": 4.68, "Kr–C": 4.49, "Molière": 5.03}, "formulas'_errors_in_%_of_r²SCAN's_area": {"ZBL": 26.5, "Kr–C": 21.2, "Molière": 35.8}, "nuclear_stopping": {"Ni on Mo": {"energy_in_the_laboratory_eV": 161, "eV_Å²": {"r²SCAN": 281.0, "ZBL": 356.0}}, "Mo on Ni": {"energy_in_the_laboratory_eV": 263, "eV_Å²": {"r²SCAN": 460.0, "ZBL": 581.0}}}}, {"energy_eV": 300, "area_Å²": {"r²SCAN": 2.38, "LDA": 2.37, "PBE0": 2.38, "ωB97M-V": 2.38, "MP2": 2.39, "CCSD(T)": 2.38, "ZBL": 2.81, "Kr–C": 2.74, "Molière": 3.18}, "formulas'_errors_in_%_of_r²SCAN's_area": {"ZBL": 18.0, "Kr–C": 15.1, "Molière": 33.6}, "nuclear_stopping": {"Ni on Mo": {"energy_in_the_laboratory_eV": 484, "eV_Å²": {"r²SCAN": 543.0, "ZBL": 640.0}}, "Mo on Ni": {"energy_in_the_laboratory_eV": 790, "eV_Å²": {"r²SCAN": 887.0, "ZBL": 1050.0}}}}, {"energy_eV": 1000, "area_Å²": {"r²SCAN": 1.37, "LDA": 1.36, "PBE0": 1.37, "ωB97M-V": 1.37, "MP2": 1.37, "CCSD(T)": 1.36, "ZBL": 1.48, "Kr–C": 1.46, "Molière": 1.73}, "formulas'_errors_in_%_of_r²SCAN's_area": {"ZBL": 8.4, "Kr–C": 6.4, "Molière": 26.2}, "nuclear_stopping": {"Ni on Mo": {"energy_in_the_laboratory_eV": 1612, "eV_Å²": {"r²SCAN": 1040.0, "ZBL": 1130.0}}, "Mo on Ni": {"energy_in_the_laboratory_eV": 2635, "eV_Å²": {"r²SCAN": 1700.0, "ZBL": 1840.0}}}}, {"energy_eV": 3000, "area_Å²": {"r²SCAN": 0.737, "LDA": 0.735, "PBE0": 0.736, "ωB97M-V": 0.737, "MP2": 0.738, "CCSD(T)": 0.735, "ZBL": 0.753, "Kr–C": 0.743, "Molière": 0.861}, "formulas'_errors_in_%_of_r²SCAN's_area": {"ZBL": 2.2, "Kr–C": 0.8, "Molière": 16.8}, "nuclear_stopping": {"Ni on Mo": {"energy_in_the_laboratory_eV": 4835, "eV_Å²": {"r²SCAN": 1680.0, "ZBL": 1720.0}}, "Mo on Ni": {"energy_in_the_laboratory_eV": 7904, "eV_Å²": {"r²SCAN": 2740.0, "ZBL": 2800.0}}}}]}, "electronic_states": {"about": "In r²SCAN. The screening is the energy as a share of the bare nuclei's repulsion. The spin is the excess of electrons with one spin over those with the other, or 2S. Where S² is well over S(S + 1), the determinant mixes several spin states, and its spin needn't be the true ground state's. Other methods' spins are given where their lowest configuration's differs. A dipole is positive if the second atom's end is. The next configuration's energy is over the lowest's, and is given only where one that was run lies within 1 eV. It has to differ in its numbers of σ, π, δ or φ electrons, or of doubly filled orbitals.", "values": [{"distance_Å": 0.25, "screening": 0.175, "electrons": "28 σ, 28 π, 12 δ, 2 φ", "spin": 2, "S²": 2.0, "highest_filled_level_eV": -2.86, "dipole_D": -0.86, "starts_tried": 17}, {"distance_Å": 0.3, "screening": 0.135, "electrons": "30 σ, 28 π, 12 δ", "spin": 0, "S²": 0.0, "highest_filled_level_eV": -4.59, "dipole_D": -1.03, "next_configuration_eV": 0.28, "starts_tried": 10}, {"distance_Å": 0.35, "screening": 0.105, "electrons": "29 σ, 29 π, 12 δ", "spin": 2, "S²": 2.0, "highest_filled_level_eV": -3.82, "dipole_D": 0.19, "next_configuration_eV": 0.54, "starts_tried": 11}, {"distance_Å": 0.4, "screening": 0.0838, "electrons": "29 σ, 29 π, 12 δ", "spin": 2, "S²": 2.01, "highest_filled_level_eV": -3.74, "dipole_D": 0.46, "next_configuration_eV": 0.12, "starts_tried": 12}, {"distance_Å": 0.45, "screening": 0.0671, "electrons": "28 σ, 30 π, 12 δ", "spin": 2, "S²": 2.02, "highest_filled_level_eV": -3.96, "dipole_D": 3.47, "next_configuration_eV": 0.6, "starts_tried": 14}, {"distance_Å": 0.5, "screening": 0.0545, "electrons": "28 σ, 30 π, 12 δ", "spin": 2, "S²": 2.02, "highest_filled_level_eV": -4.19, "dipole_D": 2.78, "next_configuration_eV": 0.72, "starts_tried": 24}, {"distance_Å": 0.6, "screening": 0.0358, "electrons": "30 σ, 30 π, 10 δ", "spin": 4, "S²": 6.03, "highest_filled_level_eV": -4.54, "dipole_D": 3.2, "next_configuration_eV": 0.33, "starts_tried": 23}, {"distance_Å": 0.7, "screening": 0.0224, "electrons": "30 σ, 30 π, 10 δ", "spin": 4, "S²": 6.04, "highest_filled_level_eV": -4.31, "dipole_D": 3.22, "starts_tried": 20}, {"distance_Å": 0.8, "screening": 0.0144, "electrons": "30 σ, 30 π, 10 δ", "spin": 4, "S²": 6.03, "highest_filled_level_eV": -4.33, "dipole_D": 3.52, "starts_tried": 23}, {"distance_Å": 0.9, "screening": 0.0095, "electrons": "30 σ, 30 π, 10 δ", "spin": 4, "S²": 6.03, "highest_filled_level_eV": -4.38, "dipole_D": 3.53, "next_configuration_eV": 0.8, "starts_tried": 18}, {"distance_Å": 1.0, "screening": 0.00634, "electrons": "30 σ, 30 π, 10 δ", "spin": 4, "S²": 6.06, "highest_filled_level_eV": -4.41, "dipole_D": 3.24, "next_configuration_eV": 0.51, "starts_tried": 16}, {"distance_Å": 1.1, "screening": 0.00421, "electrons": "30 σ, 30 π, 10 δ", "spin": 4, "S²": 6.12, "highest_filled_level_eV": -4.36, "dipole_D": 2.91, "next_configuration_eV": 0.31, "starts_tried": 26}, {"distance_Å": 1.2, "screening": 0.00275, "electrons": "30 σ, 30 π, 10 δ", "spin": 4, "S²": 6.13, "highest_filled_level_eV": -4.23, "dipole_D": 2.77, "next_configuration_eV": 0.25, "starts_tried": 49}, {"distance_Å": 1.3, "screening": 0.00176, "electrons": "30 σ, 30 π, 10 δ", "spin": 4, "S²": 6.07, "highest_filled_level_eV": -4.03, "dipole_D": 2.79, "spin_in_other_methods": {"MP2": 2}, "next_configuration_eV": 0.34, "starts_tried": 50}, {"distance_Å": 1.4, "screening": 0.00109, "electrons": "30 σ, 30 π, 10 δ", "spin": 4, "S²": 6.02, "highest_filled_level_eV": -3.83, "dipole_D": 2.83, "spin_in_other_methods": {"Hartree–Fock": 6}, "next_configuration_eV": 0.44, "starts_tried": 27}, {"distance_Å": 1.5, "screening": 0.000637, "electrons": "30 σ, 30 π, 10 δ", "spin": 4, "S²": 6.03, "highest_filled_level_eV": -3.71, "dipole_D": 2.66, "spin_in_other_methods": {"Hartree–Fock": 6}, "next_configuration_eV": 0.34, "starts_tried": 28}, {"distance_Å": 1.6, "screening": 0.000338, "electrons": "30 σ, 30 π, 10 δ", "spin": 4, "S²": 6.06, "highest_filled_level_eV": -3.7, "dipole_D": 2.31, "spin_in_other_methods": {"MP2": 2}, "next_configuration_eV": 0.23, "starts_tried": 30}, {"distance_Å": 1.8, "screening": 1.2e-05, "electrons": "30 σ, 30 π, 10 δ", "spin": 4, "S²": 6.13, "highest_filled_level_eV": -3.8, "dipole_D": 1.66, "next_configuration_eV": 0.05, "starts_tried": 31}, {"distance_Å": 2.0, "screening": -0.000122, "electrons": "31 σ, 29 π, 10 δ", "spin": 4, "S²": 6.29, "highest_filled_level_eV": -4.01, "dipole_D": 1.3, "spin_in_other_methods": {"MP2": 6}, "next_configuration_eV": 0.05, "starts_tried": 32}, {"distance_Å": 2.2, "screening": -0.000179, "electrons": "31 σ, 29 π, 10 δ", "spin": 4, "S²": 6.73, "highest_filled_level_eV": -3.79, "dipole_D": 1.38, "spin_in_other_methods": {"PBE0": 6, "ωB97M-V": 6, "MP2": 6, "CCSD(T)": 6}, "next_configuration_eV": 0.01, "starts_tried": 41}]}, "convergence_with_the_basis": [{"distance_Å": 0.45, "r²SCAN_eV": {"double_zeta": 2554.2, "triple_zeta": 2523.3, "quadruple_zeta": 2519.2}, "triple_over_quadruple_in_%": 0.2}, {"distance_Å": 0.8, "r²SCAN_eV": {"double_zeta": 308.2, "triple_zeta": 304.8, "quadruple_zeta": 304.1}, "triple_over_quadruple_in_%": 0.2}, {"distance_Å": 1.3, "r²SCAN_eV": {"double_zeta": 23.33, "triple_zeta": 22.88, "quadruple_zeta": 22.7}, "triple_over_quadruple_in_%": 0.8}, {"distance_Å": 1.6, "r²SCAN_eV": {"double_zeta": 3.731, "triple_zeta": 3.575, "quadruple_zeta": 3.557}, "triple_over_quadruple_in_%": 0.5}], "against_VASP": {"about": "How close VASP's PAW files can come. These are other runs than those above: r²SCAN without spin and with Fermi smearing of 0.3 eV, for the pair and its atoms, so that both codes treat spin and occupations alike. The values are free energies. VASP had its PBE-made files, a cubic box of 11 Å and the stated cutoff. Its error is against PySCF with all electrons, and includes those of its frozen cores, its overlapping spheres, its cutoff and its box, and that of PySCF's basis. The box's reached 3.5% in tests with Cs, at 3 eV. VASP's error is given as a percentage only where the all-electron repulsion is over 3 eV. A null is a run that didn't converge or finish, as VASP's may not where its spheres overlap far.", "values": [{"distance_Å": 0.9, "all_electrons_eV": 175.0, "VASP_eV": {"Ni and Mo at 400 eV": 78.37, "Ni_pv and Mo_pv at 400 eV": 185.6, "Ni_sv_GW and Mo_sv_GW at 900 eV": 227.8}, "error_in_%": {"Ni and Mo at 400 eV": -55.2, "Ni_pv and Mo_pv at 400 eV": 6.1, "Ni_sv_GW and Mo_sv_GW at 900 eV": 30.2}}, {"distance_Å": 1.0, "all_electrons_eV": 103.4, "VASP_eV": {"Ni and Mo at 400 eV": 46.42, "Ni_pv and Mo_pv at 400 eV": 102.0, "Ni_sv_GW and Mo_sv_GW at 900 eV": 124.9}, "error_in_%": {"Ni and Mo at 400 eV": -55.1, "Ni_pv and Mo_pv at 400 eV": -1.3, "Ni_sv_GW and Mo_sv_GW at 900 eV": 20.8}}, {"distance_Å": 1.1, "all_electrons_eV": 60.68, "VASP_eV": {"Ni and Mo at 400 eV": 26.73, "Ni_pv and Mo_pv at 400 eV": 53.8, "Ni_sv_GW and Mo_sv_GW at 900 eV": 68.53}, "error_in_%": {"Ni and Mo at 400 eV": -55.9, "Ni_pv and Mo_pv at 400 eV": -11.3, "Ni_sv_GW and Mo_sv_GW at 900 eV": 12.9}}, {"distance_Å": 1.2, "all_electrons_eV": 34.63, "VASP_eV": {"Ni and Mo at 400 eV": 15.43, "Ni_pv and Mo_pv at 400 eV": 28.37, "Ni_sv_GW and Mo_sv_GW at 900 eV": 37.45}, "error_in_%": {"Ni and Mo at 400 eV": -55.5, "Ni_pv and Mo_pv at 400 eV": -18.1, "Ni_sv_GW and Mo_sv_GW at 900 eV": 8.2}}, {"distance_Å": 1.3, "all_electrons_eV": 18.79, "VASP_eV": {"Ni and Mo at 400 eV": 8.832, "Ni_pv and Mo_pv at 400 eV": 15.38, "Ni_sv_GW and Mo_sv_GW at 900 eV": 19.79}, "error_in_%": {"Ni and Mo at 400 eV": -53.0, "Ni_pv and Mo_pv at 400 eV": -18.1, "Ni_sv_GW and Mo_sv_GW at 900 eV": 5.3}}, {"distance_Å": 1.4, "all_electrons_eV": 9.232, "VASP_eV": {"Ni and Mo at 400 eV": 4.459, "Ni_pv and Mo_pv at 400 eV": 8.302, "Ni_sv_GW and Mo_sv_GW at 900 eV": 9.586}, "error_in_%": {"Ni and Mo at 400 eV": -51.7, "Ni_pv and Mo_pv at 400 eV": -10.1, "Ni_sv_GW and Mo_sv_GW at 900 eV": 3.8}}, {"distance_Å": 1.5, "all_electrons_eV": 3.493, "VASP_eV": {"Ni and Mo at 400 eV": 1.292, "Ni_pv and Mo_pv at 400 eV": 3.902, "Ni_sv_GW and Mo_sv_GW at 900 eV": 3.648}, "error_in_%": {"Ni and Mo at 400 eV": -63.0, "Ni_pv and Mo_pv at 400 eV": 11.7, "Ni_sv_GW and Mo_sv_GW at 900 eV": 4.4}}, {"distance_Å": 1.6, "all_electrons_eV": 0.052, "VASP_eV": {"Ni and Mo at 400 eV": -0.944, "Ni_pv and Mo_pv at 400 eV": 0.828, "Ni_sv_GW and Mo_sv_GW at 900 eV": 0.152}}, {"distance_Å": 1.8, "all_electrons_eV": -3.168, "VASP_eV": {"Ni and Mo at 400 eV": -3.339, "Ni_pv and Mo_pv at 400 eV": -2.808, "Ni_sv_GW and Mo_sv_GW at 900 eV": -3.107}}, {"distance_Å": 2.0, "all_electrons_eV": -4.05, "VASP_eV": {"Ni and Mo at 400 eV": -4.032, "Ni_pv and Mo_pv at 400 eV": -3.971, "Ni_sv_GW and Mo_sv_GW at 900 eV": -4.013}}, {"distance_Å": 2.2, "all_electrons_eV": -3.956, "VASP_eV": {"Ni and Mo at 400 eV": -3.905, "Ni_pv and Mo_pv at 400 eV": -3.929, "Ni_sv_GW and Mo_sv_GW at 900 eV": -3.93}}]}, "notes_on_the_results": {"doubts": ["The free Ni atom was run several times, for different pairs, and ended in determinants within 0.001 eV of each other, which differ in how its open shell is filled. Their highest filled levels run from -5.02 to -4.99 eV, so that level is unsure by 0.6%.", "CCSD(T) gave no result at 0.6 Å, as it or its Hartree–Fock run didn't converge, or its frozen orbitals had no gap above them in the smaller basis.", "At 0.9, 1, 1.1, 1.2, 1.3, 1.6, 1.8, 2 Å a coupled-cluster amplitude is over 0.25, so one determinant describes the pair poorly, and MP2 and CCSD(T) are less sure there.", "At 1.3, 1.4, 1.5, 1.6, 1.8 Å MP2 is over 1.5 eV and over 10% from CCSD(T), so its second order isn't enough there."]}, "run_times": ["a free atom's levels in PySCF, in r²SCAN and then Hartree–Fock, to choose its frozen core, 2 runs (1 atoms): 10 to 14 s each on 16 vCPUs (AMD EPYC).", "all-electron runs of a free atom in PySCF: a search of its configurations in r²SCAN, and then LDA, PBE0, ωB97M-V, Hartree–Fock, MP2 and CCSD(T), 2 runs (1 atoms): 123 to 209 s each on 16 vCPUs (AMD EPYC).", "all-electron runs of the pair at each distance in PySCF: a search of its configurations in r²SCAN, and then LDA, PBE0, ωB97M-V, Hartree–Fock, MP2 and CCSD(T) (2 atoms): 11,581 s on 32 vCPUs (AMD EPYC).", "a search of the pair's configurations, in all-electron Hartree–Fock in PySCF (2 atoms): 3,372 s on 16 vCPUs (AMD EPYC).", "all-electron runs of a free atom in PySCF, from each high-spin filling of its s and d orbitals: r²SCAN, LDA, PBE0, ωB97M-V, Hartree–Fock, MP2 and CCSD(T), 2 runs (1 atoms): 142 to 227 s each on 16 vCPUs (AMD EPYC).", "all-electron r²SCAN single points without spin in PySCF, of the pair and its atoms (2 atoms): 238 s on 16 vCPUs (AMD EPYC)."]}